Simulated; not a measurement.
{"formula": "NbPtCu", "space_group": "P-6m2", "property": "optical response and colour of a metal", "method": {"name": "r²SCAN", "program": "dft", "known_error": "In our tests on 21 metals, its reflectance near 633 nm missed the measured one by 4 percentage points in the median, but by 19 to 28 in copper, TiN and AuAl₂, and in an earlier test by 38 in VN."}, "notes": ["The spectrum is that of independent particles, without local fields or spin–orbit coupling. The free electrons' damping isn't calculated, but taken as 0.1 eV. The transitions between bands are smeared by 0.1 eV, and their lifetimes, which would smooth peaks and dips, are left out.", "A reflectance is a flat surface's at normal incidence, and the colour is that of its mirror reflection in daylight. They and ε are means over polarisations. The film is free-standing and has that mean ε, and the sunlight is AM1.5G. The sphere is far smaller than the wavelength, and a value for a range is a mean over photon energy. The dip is the lowest clear local minimum from 390 to 750 nm, and its place is only rough.", "r²SCAN puts the filled d bands of Cu too high, so any transitions from them begin too low, in a true metal by some tenths of an eV.", "The lowest plasmon is taken as the first energy at which ε₁ rises through zero with an ε₂ under 2, or under 5 if that zero is sharp. The strongest peak of energy loss can lie far higher. Over 8 eV ε₁ often grazes zero, so the plasmon can be many eV wide, and another zero could have counted. Its energy hasn't been tested against measurement."], "structure": {"cell": {"a": 4.346, "c": 2.72}, "sites": [["Nb", "1a", 0, 0, 0], ["Pt", "1d", "1/3", "2/3", 0.5], ["Cu", "1f", "2/3", "1/3", 0.5]], "relaxed_in": "r²SCAN", "starting_structure": "a calculated one from the Alexandria database"}, "values": {"unscreened_plasma_energy_of_free_electrons_eV": 6.18, "least_unscreened_plasma_energy_over_polarisations_eV": 5.67, "polarisation_of_plasmon_and_onset": "along c", "lowest_plasmon_eV": 13.23, "interband_onset_eV": null, "reflectance_percent": {"450 nm": 64, "550 nm": 49, "633 nm": 52, "650 nm": 54}, "permittivity_at_633_nm": {"ε1": 3.0, "ε2": 19}, "dip_in_reflectance": {"wavelength_nm": 570, "reflectance_percent": 47}, "interband_ε2": {"0.5 eV": 43, "0.75 eV": 21, "1 eV": 19, "1.25 eV": 21, "1.5 eV": 23, "2 eV": 18, "3 eV": 19, "5 eV": 9.1}, "colour_CIELAB": {"L*": 77, "a*": 3, "b*": -12, "C*": 12}, "sunlight_absorbed_by_an_opaque_piece_percent": 40, "daylight_through_a_10_nm_film_percent": 20, "width_of_hyperbolic_range_eV": 0.0, "absorption_of_a_small_sphere_in_water_um2_per_um3": {"400 to 700 nm": 10, "700 to 1350 nm": 5.3}, "mean_interband_ε2_from_800_to_2500_nm": 23}, "ground_state": {"method": "r²SCAN", "program": "dft", "energy_above_hull_meV_per_atom": 47, "magnetic_order": "none"}, "notes_on_the_results": {"notes": ["The free electrons' plasma energy is 6.18 eV (5.7 across c and 7.1 along c). The plasmon is given for light polarised along c, where the crystal conducts best. That polarisation's ε₁ first rises through zero at 2.06 eV, but with an ε₂ of 13 that is too damped to count as a plasmon. The lowest zero that is sharp, or has little loss, is the plasmon at 13.23 eV.", "Up to 8 eV, the mean ε₂ of the transitions between bands has local peaks of 26 at 1.6 eV and 39 at 2.6 eV. For light polarised along c, the ε₂ of the transitions between bands is already over 1 at 0.3 eV, the lowest energy that is looked at, so no onset is given. A clear window, in which it stays under 1 just above the plasmon, is looked for only where the plasmon lies under 5 eV.", "At 633 nm, by axis, ε is 7.0 + 20i across c and −4.8 + 15i along c. Depending on the polarisation, it reflects 50% across c and 56% along c, a contrast of 6 points.", "Between 0.5 and 5 eV, a small sphere of it in water absorbs with its most prominent peak at 2.03 eV, where its cross-section for each volume is 11 μm² per μm³ and ε is −1.5 + 14i for the polarisation that absorbs most. By 5 eV that cross-section has risen further, to 58. The sphere's plasmon needs ε₁ near −3.5 and a small ε₂.", "From 1.16 eV to 2.06 eV, ε₁ is negative for one polarisation and positive for another, and that is the widest of several such stretches. But to count as hyperbolic it has to be larger in size than ε₂ in both, and no such range is 0.05 eV wide. Within that stretch it comes nearest at 1.64 eV, where ε is 11 + 26i across c and −13 + 29i along c."]}, "run_times": {"this_property": ["r²SCAN single point with independent-particle optics (3 atoms, 1,600 k-points, 51 bands, k·p interpolation between the k-points): 35 s on 4 vCPUs (AMD EPYC)."]}}